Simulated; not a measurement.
{"material": "amorphous C₆₅Si₃₅ at 2.462 g/cm³", "nominal_atomic_percent": {"C": 65.0, "Si": 35.0}, "how_its_cells_were_made": "Learned potentials (NEPs) cooled 6 melts of about 100 atoms (starting temperature 3700 to 4200 K) at 8.1 to 140 K/ps, at the stated density. Of several coolings of each, the amorphous one of lowest energy was annealed by the learned potential PET-MAD. The amorphous ones were 2 from NEP89 and 1 from the NEP fitted to PBEsol. VASP, in r²SCAN+rVV10 without spin, then relaxed each glass's atoms at 0 K. Springs hindered gas molecules from forming while it was hot. The density is an input. So fast a quench leaves far more dangling bonds than a real film has, and the composition may really crystallise or unmix.", "cell": "Number 2 of 3. One cell's values scatter about the glass's.", "atoms_in_the_cell": {"C": 65, "Si": 35}, "structure": {"method": "A learned potential's quench, last relaxed in r²SCAN+rVV10 by our DFT code.", "cubic_cell_side_angstrom": 10.596, "positions_angstrom": {"C": [[5.38, 6.4, 2.31], [1.48, 5.84, 7.77], [3.72, 3.33, 3.09], [6.15, 4.52, 6.96], [1.9, 6.17, 4.48], [1.18, 0.44, 3.36], [0.75, 3.66, 10.58], [5.65, 3.29, 6.74], [9.45, 1.11, 5.82], [9.72, 6.03, 5.36], [8.0, 9.42, 3.43], [7.48, 3.82, 1.83], [6.95, 10.43, 3.57], [7.43, 8.34, 9.6], [9.58, 1.94, 2.85], [9.15, 3.36, 7.62], [10.4, 2.11, 1.58], [2.3, 3.43, 3.52], [5.51, 8.62, 1.1], [5.83, 0.74, 5.65], [3.17, 1.25, 1.66], [0.7, 3.65, 5.48], [2.02, 3.13, 5.0], [9.35, 9.74, 2.96], [10.05, 5.16, 2.87], [10.02, 3.19, 0.52], [7.92, 3.58, 4.69], [4.04, 1.88, 0.55], [0.96, 8.65, 2.89], [2.94, 2.56, 5.9], [8.72, 4.87, 7.94], [1.55, 2.72, 10.04], [6.54, 5.44, 5.78], [2.41, 10.28, 9.97], [7.86, 8.13, 4.0], [7.43, 8.9, 6.88], [3.4, 5.01, 9.98], [4.79, 7.06, 3.48], [1.43, 1.71, 7.68], [5.69, 10.55, 9.19], [8.22, 7.74, 7.36], [8.86, 6.02, 0.28], [9.02, 0.35, 8.57], [5.13, 2.53, 1.34], [7.38, 0.8, 1.19], [2.69, 2.11, 7.28], [4.3, 9.02, 1.83], [5.97, 7.33, 1.25], [4.48, 3.84, 2.01], [4.06, 1.0, 2.89], [6.8, 1.02, 2.68], [3.92, 8.16, 3.1], [1.52, 9.94, 2.63], [5.92, 10.17, 4.65], [3.82, 1.98, 8.33], [5.4, 1.66, 2.59], [0.77, 6.02, 8.93], [6.98, 2.92, 9.38], [2.2, 6.03, 1.68], [6.89, 4.67, 4.54], [8.47, 7.68, 8.7], [9.92, 0.75, 9.36], [4.52, 2.24, 3.66], [10.23, 8.51, 3.05], [6.81, 1.03, 6.63]], "Si": [[1.58, 5.4, 10.56], [5.8, 1.93, 8.14], [3.88, 5.4, 1.19], [7.23, 6.74, 10.57], [2.76, 10.1, 1.16], [1.24, 0.98, 9.4], [4.4, 9.92, 3.55], [4.2, 7.8, 7.33], [3.98, 0.57, 9.59], [6.23, 4.79, 2.81], [6.94, 4.78, 8.73], [9.49, 6.14, 9.19], [6.6, 8.51, 5.27], [8.37, 6.08, 6.53], [0.92, 5.65, 5.91], [9.4, 6.97, 3.75], [5.14, 6.74, 5.39], [9.26, 0.51, 1.55], [4.72, 2.29, 5.48], [6.8, 2.6, 0.58], [7.94, 2.58, 3.12], [1.37, 5.09, 3.09], [1.59, 1.94, 2.36], [6.11, 8.93, 8.3], [3.33, 3.08, 9.79], [8.3, 10.56, 6.89], [0.03, 2.45, 6.73], [3.3, 5.97, 8.34], [2.2, 7.32, 3.15], [6.64, 9.85, 0.07], [10.07, 0.62, 4.08], [9.1, 4.63, 1.37], [8.08, 2.51, 6.2], [9.74, 4.36, 4.51], [8.88, 2.6, 9.31]]}}, "density": {"method": "It's an input.", "g_per_cm3": 2.46}, "pressure": {"method": "The static pressure at that density, in r²SCAN+rVV10 by our DFT code.", "known_error": "It was within 1.5 GPa of VASP's in 19 films. It depends on the quench, and isn't a prediction of a deposited film's stress.", "gpa": -3.5}, "thermal_conductivity": {"method": "Calculated by the harmonic theory of Allen and Feldman, in r²SCAN+rVV10 without spin, by our plane-wave PAW DFT code. That relaxed the cell's atoms again at its volume, to 0.003 eV/Å, and found its force constants by perturbation theory, at 500 eV and the k-point (¼, ¼, ¼). They were interpolated to 4×4×4 wavevectors. The long-ranged forces of the Born charges are left out in this cell, where the filled and empty levels at that k-point, which may be a defect's, lie within 0.5 eV, and the levels there are smeared by 0.05 eV. A mode's diffusivity sums its couplings to the others by the heat flux, and we gave that sum's delta function a Gaussian's standard deviation of 1.9 meV, which is four spacings of the lower half of the modes. The modes have Bose–Einstein statistics, and the structure is frozen at every temperature. Anharmonicity, the long free paths of sound waves, any electrons' heat and a film's interfaces are left out.", "known_error": "It failed its check, and can read far too low. For 17 films of silicon nitride, silicon and carbon at room temperature, it gave a median 0.7 of the measured value, and 0.4 to 1.0 for eight in ten. It told them apart no better than one constant does. Hydrogenated silicon came out at a third of the measured value, and a bulk diamond-like carbon at under a tenth. Three carbon films read 0.8 to 1.5 at room temperature, and 0.4 to 0.9 at 100 K.", "cautions": ["Some of these results are doubtful; see the notes after them."], "at_300_k_w_per_m_k": 1.01, "along_x_y_and_z_at_300_k_w_per_m_k": [1.05, 0.96, 1.02], "by_temperature_w_per_m_k": {"100 K": 0.409, "150 K": 0.646, "200 K": 0.815, "250 K": 0.932, "300 K": 1.01, "400 K": 1.11, "500 K": 1.17, "600 K": 1.2}, "notes_on_the_results": {"cautions": ["In this cell, halving or doubling the Gaussian changes the value at 100 K by 17%."]}}, "notes_on_the_results": {"remarks": ["3 of the 6 melts ended with crystallites or stacked layers, and are left out."]}, "run_times": ["r²SCAN+rVV10 relaxation, perturbation theory and Allen–Feldman sums in our DFT code (100 atoms): 372 s on 16 vCPUs (AMD EPYC)."]}